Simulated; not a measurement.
{"formula": "BaZnOSe", "space_group": "Cmcm", "property": "phonon spectrum", "method": {"name": "harmonic phonons by finite displacements in r²SCAN", "program": "The DFT code for the forces and phonopy 4.13 for the interpolation, with our own scripts for the force constants and sums", "known_error": "In our tests of r²SCAN on insulators without moments, the highest optical frequency at Γ, without any longitudinal shift, was typically 1.3% from the measured one (91 crystals) and the entropy at 298 K 1.2% (62), with nine in ten within about 6 and 4%, but one soft polar mode was 30% too low."}, "notes": ["The force constants are from frozen waves at 6 distinct wavevectors, on a superlattice that is at least 8 Å across.", "The LO–TO splitting is from Born charges and ε∞ found by perturbation theory with r²SCAN.", "The optical frequencies at Γ are without the shift of the longitudinal modes.", "On a superlattice under 10 Å across the displacements may be off by 5% or more, since it has few of the long waves on which they rest.", "The sums over the modes are given whether or not the crystal survives to each temperature, and leave out anharmonicity and thermal expansion.", "An instability between the calculated wavevectors could be missed, as could a weak one to a uniform strain.", "The Debye temperature is that of a Debye spectrum with the same mean frequency, and can lie far from the usual one, which rests on the sound waves.", "The dispersion's lines are in the reciprocal axes of the conventional cell, and run from Γ up to the wave that doubles the primitive cell. A point with * is interpolated, which is least sure for the lowest branches, and can make a real mode imaginary. At ζ = 0 the longitudinal modes have their shift for that direction. On a superlattice under 10 Å across, a low mode with * can be off by half or more, as one was in our test of HfVGe.", "Wavevectors q are in the reciprocal axes of the conventional cell. After ≡ comes the shortest equivalent one.", "The remaining notes are on the crystal's structure and ground state.", "The gap of an oxide of Zn, Cd, In or tetravalent Sn in r²SCAN is often half the real one."], "values": {"has_imaginary_modes": false, "highest_frequency_cm-1": 625, "optical_frequencies_at_gamma_cm-1": [58, 60, 80, 87, 93, 104, 111, 119, 131, 140, 145, 167, 183, 193, 205, 214, 216, 238, 281, 483, 596], "highest_longitudinal_frequency_at_gamma_cm-1": 625, "frequencies_at_zone_boundary_cm-1": {"q = (1, 0, 0) ≡ (0, 1, 0)": [38, 53, 61, 63, 70, 75, 89, 94, 95, 108, 121, 130, 143, 144, 168, 187, 198, 206, 212, 217, 243, 322, 483, 619], "q = (0, 0, 1/2)": [49, 49, 56, 56, 94, 94, 99, 99, 113, 113, 124, 124, 155, 155, 177, 177, 210, 210, 214, 214, 254, 254, 575, 575], "q = (1/2, 1/2, 0)": [56, 58, 62, 71, 73, 88, 105, 106, 111, 123, 127, 134, 156, 165, 185, 200, 206, 213, 214, 230, 237, 282, 482, 575], "q = (1/2, 1/2, 1/2)": [61, 61, 89, 89, 93, 93, 102, 102, 117, 117, 119, 119, 161, 161, 206, 206, 211, 211, 231, 231, 238, 238, 540, 540], "q = (1, 0, 1/2) ≡ (0, 1, 1/2)": [62, 62, 74, 74, 85, 85, 90, 90, 115, 115, 129, 129, 158, 158, 178, 178, 200, 200, 215, 215, 262, 262, 560, 560]}, "dispersion_cm-1": {"(ζ, 0, 0)": {"ζ = 0": [0, 0, 0, 58, 60, 80, 87, 104, 111, 111, 119, 131, 140, 145, 167, 193, 205, 210, 216, 238, 281, 297, 483, 596], "ζ = 1/4*": [41, 57, 67, 68, 81, 82, 85, 101, 113, 120, 122, 131, 140, 150, 175, 193, 205, 221, 222, 225, 254, 294, 483, 585], "ζ = 1/2*": [55, 58, 65, 71, 73, 82, 103, 111, 112, 123, 128, 133, 156, 164, 185, 200, 208, 210, 215, 230, 235, 283, 482, 575], "ζ = 3/4*": [46, 53, 61, 65, 69, 78, 91, 103, 114, 123, 128, 129, 145, 149, 174, 194, 206, 210, 221, 228, 266, 276, 483, 591], "ζ = 1": [38, 53, 61, 63, 70, 75, 89, 94, 95, 108, 121, 130, 143, 144, 168, 187, 198, 206, 212, 217, 243, 322, 483, 619]}, "(0, ζ, 0)": {"ζ = 0": [0, 0, 0, 58, 60, 80, 87, 93, 104, 119, 131, 140, 140, 145, 167, 183, 204, 205, 214, 216, 238, 328, 483, 625], "ζ = 1/4*": [14, 18, 24, 58, 61, 79, 89, 93, 103, 119, 131, 132, 145, 145, 167, 184, 203, 205, 213, 216, 239, 327, 483, 624], "ζ = 1/2*": [26, 34, 46, 59, 62, 76, 91, 93, 99, 120, 121, 131, 144, 146, 167, 185, 201, 206, 213, 217, 241, 325, 483, 622], "ζ = 3/4*": [35, 47, 60, 63, 65, 72, 90, 95, 97, 112, 121, 130, 144, 144, 167, 186, 199, 206, 212, 217, 242, 323, 483, 620], "ζ = 1": [38, 53, 61, 63, 70, 75, 89, 94, 95, 108, 121, 130, 143, 144, 168, 187, 198, 206, 212, 217, 243, 322, 483, 619]}, "(0, 0, ζ)": {"ζ = 0": [0, 0, 0, 60, 73, 80, 87, 93, 104, 111, 131, 134, 140, 167, 183, 193, 198, 205, 214, 216, 238, 281, 542, 596], "ζ = 1/8*": [14, 15, 31, 60, 82, 83, 85, 93, 103, 112, 130, 134, 139, 168, 183, 191, 200, 206, 214, 216, 238, 279, 545, 595], "ζ = 1/4*": [28, 29, 56, 58, 82, 91, 93, 100, 101, 114, 125, 132, 135, 170, 182, 183, 205, 208, 214, 216, 240, 273, 553, 591], "ζ = 3/8*": [39, 43, 55, 64, 87, 93, 97, 99, 115, 115, 121, 129, 139, 171, 174, 180, 209, 209, 214, 215, 245, 264, 564, 584], "ζ = 1/2": [49, 49, 56, 56, 94, 94, 99, 99, 113, 113, 124, 124, 155, 155, 177, 177, 210, 210, 214, 214, 254, 254, 575, 575]}}, "density_of_states": {"bin_width_cm-1": 40, "percent_of_modes": [1, 16, 25, 13, 11, 18, 6, 1, 0, 0, 0, 0, 3, 2, 3, 0]}, "mean_frequency_cm-1": 177, "mean_frequency_by_element_cm-1": {"Ba": 90, "Zn": 173, "O": 306, "Se": 140}, "debye_temperature_of_the_mean_frequency_K": 340, "widest_gap_cm-1": 154, "branch_groups": [{"branches": 22, "range_cm-1": [0, 328], "kinetic_energy_percent": {"Ba": 27, "Se": 27, "Zn": 27, "O": 19}}, {"branches": 2, "range_cm-1": [482, 625], "kinetic_energy_percent": {"O": 94}}], "zero_point_energy_meV_per_atom": 33.0, "vibrational_free_energy_meV_per_atom": {"50 K": 32, "100 K": 28, "200 K": 7, "298 K": -24, "600 K": -163, "1000 K": -405}, "vibrational_entropy_J_per_K_mol_atoms": {"50 K": 4.4, "100 K": 13.0, "200 K": 26.1, "298 K": 35.0, "600 K": 51.6, "1000 K": 64.2}, "isochoric_heat_capacity_J_per_K_mol_atoms": {"50 K": 8.4, "100 K": 16.1, "200 K": 21.3, "298 K": 23.0, "600 K": 24.4, "1000 K": 24.7}, "isochoric_specific_heat_at_298_K_J_per_g_K": 0.309, "mean_on_site_force_constant_N_per_m": {"Ba": 76, "Zn": 138, "O": 116, "Se": 106}, "rms_displacement_along_one_axis_at_298_K_Å": {"Ba": 0.099, "Zn": 0.09, "O": 0.124, "Se": 0.095}, "rms_displacement_along_one_axis_at_0_K_Å": {"Ba": 0.039, "Zn": 0.043, "O": 0.07, "Se": 0.043}, "rms_displacement_by_axis_at_298_K_Å": {"Ba": {"a": 0.098, "b": 0.101, "c": 0.097}, "Zn": {"a": 0.091, "b": 0.088, "c": 0.09}, "O": {"a": 0.135, "b": 0.12, "c": 0.115}, "Se": {"a": 0.082, "b": 0.093, "c": 0.108}}}, "structure": {"cell": {"a": 4.082, "b": 13.255, "c": 6.187}, "sites": [["Ba", "4c", 0, 0.3977, 0.25], ["Zn", "4c", 0, 0.0932, 0.25], ["O", "4a", 0, 0, 0], ["Se", "4c", 0, 0.6934, 0.25]], "relaxed_in": "r²SCAN", "starting_structure": "a calculated one from the Open Quantum Materials Database"}, "ground_state": {"method": "r²SCAN", "program": "dft", "energy_above_hull_meV_per_atom": 25, "magnetic_order": "none"}, "notes_on_the_results": {"notes": ["The zone's boundary is listed only where a wave doubles the cell. The softest mode there has 40% of its kinetic energy on Ba, 35% on Zn and 16% on O, and moves the atoms mostly along c. O moves furthest."]}, "run_times": {"this_property": ["r²SCAN single point, 11 runs (8 atoms, 192 k-points): 22 to 30 s each on 4 vCPUs (AMD EPYC), summing to 4.4 min.", "r²SCAN single point, 28 runs (16 atoms, 96 k-points): 14 to 24 s each on 16 vCPUs (AMD EPYC), summing to 8.2 min.", "r²SCAN DFPT permittivity and Born charges with their ground state (8 atoms, 120 k-points, further k-points of its own for the field's response): 16 s on 16 vCPUs (AMD EPYC).", "phonopy, phonon spectrum and thermal properties from given force constants (8 atoms): 2 s on 4 vCPUs (AMD EPYC).", "phonopy, phonon density of states from given force constants (8 atoms): 2 s on 4 vCPUs (AMD EPYC).", "phonopy, phonon dispersion from given force constants (8 atoms): 2 s on 4 vCPUs (AMD EPYC).", "Together these used 2.6 vCPU-hours."]}}